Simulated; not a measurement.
{"material": "amorphous Pr₀.₈Zr₀.₂O₁.₆ on 4H-SiC", "family": "amorphous insulators on GaN and silicon carbide", "design": {"channel": "4H-SiC", "host": "Pr", "guest": "Zr", "share": 0.2, "nitrogen": 0}, "what": "one cell of amorphous Pr₀.₈Zr₀.₂O₁.₆", "formula": "Pr28Zr7O56", "method": "Quenched from the melt with the learned potential PET-MAD, which also gave the vibrations, and relaxed with its cell in r²SCAN (our DFT code). The gap with vibrations is from one snapshot, so its difference from the gap at rest is noisy. A gap is at Γ. It passes over one filled level for every 20 anions, and up to as many empty ones that are spread over fewer than ten atoms. The optical permittivity is from r²SCAN in VASP.", "check_against_measurements": {"summary": "Barriers for holes were compared with 18 photoemission values from three groups, mostly of simple oxides on GaN. A change of insulator within one group's values was 0.63 eV off, against 1.03 eV for predicting no change, but among the metal oxides alone it was hardly better than predicting no change. Barriers for electrons failed the same check (1.6 eV off, no better than no change), and oxynitrides, the interface's own dipole and the other properties are unchecked.", "properties": {"barrier for holes": {"bar": "missed, with an error in a change of 0.63 eV, where 0.5 was allowed and predicting no change gives 1.03", "least_change_taken_as_resolved": "0.65 eV"}}, "failed": {"barrier for electrons": "an error in a change of 1.63 eV, against a bar of 0.50 and 1.60 for predicting no change"}}, "known_limit": "Against 12 measured cases on GaN and SiC, ten of this method's conduction edges were within about 0.8 eV, as often high as low. MgO's was about 3 eV too low, and that of an oxide of Al and Ti 1.5 eV too high. So a change in the barrier for electrons between insulators was no better than predicting none. Where our DFT code holds a lanthanide's 4f shell in the core, it uses pslibrary's PAW files with an added f projector. That projector was set by agreement with VASP, so a repeat in VASP isn't wholly independent.", "caveats": ["The learned potential treated Pr as La. DFT has Pr with its 4f shell in the core, so the edges leave out any 4f levels.", "By our own rule, a cell is partly crystallised if its cations' strongest Bragg peak is over half a perfect crystal's. Glassy ones have 0.15 to 0.4 of it, and some lie between.", "The hybrid's gaps of these glasses can miss those of real films by about 2 eV either way. Silica's is 9.9 eV against a measured 8.9 (Afanas'ev and Stesmans, 2000), and MgO's barriers on GaN are 2.3 eV for holes and 0.1 for electrons, against a measured 1.2 and 2.8 (Supardan and colleagues, 2019)."], "quench_ps": 13.8, "partly_crystallised": false, "density_g_cm3": 6.162, "optical_permittivity_zz": 4.159, "gap_ev": {"r2scan": 3.656, "hse06": 4.628, "dielectric_dependent_pbe0": 5.282, "dielectric_dependent_pbe0_with_vibrations": 5.038}, "cations": {"Pr": {"anions_around": 6.536, "median_bond_angstrom": 2.447}, "Zr": {"anions_around": 5.571, "median_bond_angstrom": 2.079}}, "largest_force_left_ev_angstrom": 0.035, "structure_from_learned_potential": {"lattice_angstrom": [[11.416, 0.0, 0.0], [0.0, 11.416, 0.0], [0.0, 0.0, 11.416]], "sites_fractional": [["O", 0.7185, 0.3422, 0.3542], ["Pr", 0.0785, 0.6523, 0.6581], ["O", 0.1728, 0.8206, 0.7351], ["O", 0.5551, 0.8514, 0.8515], ["Pr", 0.3529, 0.134, 0.8896], ["Zr", 0.5813, 0.5286, 0.9954], ["O", 0.9187, 0.2331, 0.1626], ["O", 0.3736, 0.961, 0.0091], ["Pr", 0.057, 0.2363, 0.3399], ["O", 0.999, 0.9965, 0.1864], ["Pr", 0.3632, 0.1332, 0.3876], ["Pr", 0.0415, 0.2523, 0.6609], ["O", 0.6478, 0.6843, 0.0403], ["O", 0.868, 0.6543, 0.7294], ["Zr", 0.8983, 0.9913, 0.6278], ["Pr", 0.2698, 0.4617, 0.8464], ["O", 0.1252, 0.6069, 0.8666], ["Pr", 0.6366, 0.935, 0.3555], ["O", 0.4905, 0.4434, 0.573], ["O", 0.2147, 0.6321, 0.4982], ["O", 0.2119, 0.1532, 0.2339], ["O", 0.6335, 0.5798, 0.8142], ["Pr", 0.7887, 0.7303, 0.545], ["O", 0.1955, 0.3907, 0.3409], ["O", 0.5526, 0.1388, 0.7872], ["Pr", 0.8236, 0.4662, 0.8046], ["Pr", 0.0616, 0.2379, 0.0088], ["O", 0.9631, 0.4323, 0.2966], ["O", 0.7284, 0.9615, 0.5525], ["Zr", 0.8398, 0.0624, 0.1348], ["O", 0.5705, 0.4411, 0.1519], ["Pr", 0.3267, 0.7971, 0.8605], ["Pr", 0.3287, 0.4235, 0.1723], ["O", 0.1628, 0.0745, 0.9624], ["Pr", 0.2857, 0.4314, 0.5157], ["O", 0.6863, 0.3338, 0.713], ["O", 0.8476, 0.1574, 0.6723], ["Pr", 0.1065, 0.5805, 0.3204], ["O", 0.7079, 0.3962, 0.96], ["O", 0.7439, 0.1028, 0.293], ["O", 0.9553, 0.0741, 0.4649], ["O", 0.5451, 0.1683, 0.5365], ["Zr", 0.8485, 0.471, 0.4309], ["Pr", 0.5697, 0.4936, 0.3619], ["O", 0.7598, 0.5611, 0.2902], ["O", 0.169, 0.5462, 0.1207], ["O", 0.2138, 0.8912, 0.3555], ["O", 0.3453, 0.9843, 0.7481], ["O", 0.5132, 0.8036, 0.2623], ["Pr", 0.7503, 0.7655, 0.865], ["O", 0.4458, 0.3084, 0.3201], ["Pr", 0.8152, 0.7218, 0.1729], ["Pr", 0.8201, 0.4145, 0.1468], ["O", 0.4105, 0.534, 0.9843], ["O", 0.8335, 0.9319, 0.783], ["O", 0.9568, 0.3117, 0.8471], ["O", 0.9844, 0.8437, 0.566], ["O", 0.9096, 0.0878, 0.9702], ["O", 0.678, 0.1181, 0.0453], ["Pr", 0.0024, 0.889, 0.3597], ["Pr", 0.54, 0.961, 0.6668], ["O", 0.058, 0.0471, 0.7077], ["O", 0.1467, 0.4402, 0.6651], ["Pr", 0.7603, 0.1903, 0.4865], ["Pr", 0.214, 0.967, 0.145], ["Pr", 0.3704, 0.761, 0.4048], ["Pr", 0.0292, 0.9318, 0.8885], ["O", 0.9119, 0.548, 0.0318], ["Pr", 0.5974, 0.2242, 0.2018], ["O", 0.4152, 0.9475, 0.5017], ["O", 0.9518, 0.6065, 0.4769], ["O", 0.9201, 0.7798, 0.9807], ["Pr", 0.2085, 0.9661, 0.5974], ["O", 0.9212, 0.33, 0.5128], ["O", 0.2019, 0.1903, 0.5168], ["Zr", 0.0633, 0.6576, 0.0256], ["O", 0.1687, 0.8107, 0.0024], ["O", 0.7404, 0.9104, 0.1481], ["O", 0.561, 0.736, 0.5699], ["O", 0.8077, 0.813, 0.3616], ["O", 0.2599, 0.309, 0.9875], ["Pr", 0.7532, 0.174, 0.8582], ["O", 0.3693, 0.3016, 0.7457], ["Pr", 0.5501, 0.8979, 0.0731], ["O", 0.3828, 0.618, 0.7338], ["O", 0.3798, 0.5609, 0.3298], ["Zr", 0.5382, 0.5906, 0.6647], ["O", 0.4964, 0.0566, 0.2427], ["O", 0.0192, 0.726, 0.2071], ["Zr", 0.5283, 0.2782, 0.6704], ["O", 0.7113, 0.5399, 0.5356]]}, "structure_after_r2scan": {"lattice_angstrom": [[11.238, -0.151, 0.11], [-0.151, 11.556, -0.252], [0.11, -0.252, 11.378]], "sites_fractional": [["O", 0.7111, 0.3403, 0.3761], ["Pr", 0.0822, 0.6347, 0.6534], ["O", 0.1579, 0.808, 0.7405], ["O", 0.5588, 0.853, 0.8796], ["Pr", 0.3365, 0.1255, 0.8841], ["Zr", 0.5976, 0.4946, 0.9879], ["O", 0.9125, 0.244, 0.1436], ["O", 0.3677, 0.9717, 0.0111], ["Pr", 0.0542, 0.235, 0.3165], ["O", 0.9988, 0.0371, 0.1996], ["Pr", 0.344, 0.1328, 0.3823], ["Pr", 0.0601, 0.2557, 0.6418], ["O", 0.6786, 0.6403, 0.038], ["O", 0.8749, 0.6315, 0.7252], ["Zr", 0.9034, 0.007, 0.6365], ["Pr", 0.2662, 0.4514, 0.8341], ["O", 0.1361, 0.6026, 0.8712], ["Pr", 0.6286, 0.937, 0.3662], ["O", 0.4741, 0.433, 0.5805], ["O", 0.2012, 0.6503, 0.4731], ["O", 0.2242, 0.1645, 0.2218], ["O", 0.6407, 0.5473, 0.8122], ["Pr", 0.8041, 0.7448, 0.5589], ["O", 0.1807, 0.4081, 0.3012], ["O", 0.5379, 0.1351, 0.7871], ["Pr", 0.8306, 0.4388, 0.7622], ["Pr", 0.0485, 0.2334, 0.9843], ["O", 0.9474, 0.4147, 0.3202], ["O", 0.7302, 0.9825, 0.5586], ["Zr", 0.8341, 0.0684, 0.1325], ["O", 0.5876, 0.4168, 0.1492], ["Pr", 0.3278, 0.7953, 0.8627], ["Pr", 0.3259, 0.4229, 0.1571], ["O", 0.1491, 0.0648, 0.9595], ["Pr", 0.2841, 0.4419, 0.477], ["O", 0.6673, 0.3144, 0.6942], ["O", 0.8524, 0.1625, 0.7026], ["Pr", 0.0782, 0.5816, 0.3042], ["O", 0.7351, 0.3749, 0.9473], ["O", 0.7473, 0.1027, 0.3045], ["O", 0.956, 0.1105, 0.4809], ["O", 0.5271, 0.1578, 0.5212], ["Zr", 0.8359, 0.4744, 0.4459], ["Pr", 0.5693, 0.4921, 0.3604], ["O", 0.76, 0.5623, 0.2972], ["O", 0.2035, 0.5888, 0.1272], ["O", 0.2166, 0.938, 0.368], ["O", 0.3481, 0.9617, 0.7449], ["O", 0.518, 0.8082, 0.2411], ["Pr", 0.742, 0.7418, 0.863], ["O", 0.4302, 0.3177, 0.3257], ["Pr", 0.8179, 0.7235, 0.1768], ["Pr", 0.8188, 0.4187, 0.1537], ["O", 0.426, 0.4909, 0.9702], ["O", 0.8425, 0.8937, 0.7558], ["O", 0.0023, 0.3403, 0.8292], ["O", 0.9953, 0.8665, 0.5546], ["O", 0.8902, 0.0764, 0.9592], ["O", 0.6634, 0.1215, 0.0607], ["Pr", 0.9919, 0.9132, 0.3566], ["Pr", 0.5493, 0.9393, 0.6825], ["O", 0.0746, 0.0538, 0.7036], ["O", 0.1608, 0.4498, 0.6466], ["Pr", 0.7562, 0.1964, 0.5115], ["Pr", 0.2026, 0.9772, 0.1394], ["Pr", 0.3539, 0.766, 0.3598], ["Pr", 0.0217, 0.9166, 0.882], ["O", 0.9501, 0.5596, 0.1091], ["Pr", 0.5961, 0.2216, 0.2338], ["O", 0.4529, 0.8837, 0.4991], ["O", 0.9455, 0.6111, 0.4803], ["O", 0.9217, 0.7607, 0.9774], ["Pr", 0.2048, 0.931, 0.599], ["O", 0.8924, 0.3637, 0.5688], ["O", 0.1959, 0.2422, 0.4809], ["Zr", 0.0789, 0.6652, 0.0283], ["O", 0.1671, 0.8199, 0.9981], ["O", 0.7542, 0.9103, 0.1359], ["O", 0.6206, 0.7443, 0.665], ["O", 0.8011, 0.8198, 0.3678], ["O", 0.2459, 0.31, 0.9845], ["Pr", 0.7244, 0.1808, 0.8697], ["O", 0.3366, 0.2697, 0.7356], ["Pr", 0.5517, 0.9286, 0.078], ["O", 0.3901, 0.6227, 0.7441], ["O", 0.3905, 0.5676, 0.331], ["Zr", 0.5477, 0.5826, 0.6728], ["O", 0.4895, 0.0529, 0.2546], ["O", 0.033, 0.7651, 0.2175], ["Zr", 0.5012, 0.2653, 0.658], ["O", 0.6873, 0.5564, 0.5338]]}, "run_times": ["r²SCAN and HSE06 on the channel's crystal in our DFT code (8 atoms): 8 s on 16 vCPUs (Intel Xeon).", "melt, quench and vibrations of the glass with PET-MAD, 6 runs (91 atoms): 1,418 to 2,698 s each on 4 vCPUs (AMD EPYC).", "r²SCAN relaxation of the glass in our DFT code, 6 runs (91 atoms): 192 to 502 s each on 16 vCPUs (AMD EPYC, Intel Xeon).", "levels of the glass in our DFT code, once with HSE06 and twice with dielectric-dependent PBE0, 6 runs (91 atoms): 203 to 387 s each on 16 vCPUs (AMD EPYC, Intel Xeon).", "melt and quench of the insulator on the channel with PET-MAD, 10 runs (271 atoms): 1,052 to 3,157 s each on 16 vCPUs (AMD EPYC).", "r²SCAN relaxation of the stack in our DFT code, 10 runs (367 atoms): 281 to 550 s each on 16 vCPUs (AMD EPYC, Intel Xeon)."]}